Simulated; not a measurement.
{"series": "Ions by the loss of H from GeH2(NH2)ₙ, in the gas", "what_changes": "the number of NH2 ligands, n", "about": "These values are gathered from the members' own records, and the series may have further members that aren't given here. A pair of members is compared in the methods that have both. The methods disagree on it if two put it in opposite orders, each by more than any stated margin, and it's otherwise too close to tell if one is within that margin. Signs are counted likewise. A percentage is null where the mean size is within the margin. Agreement between methods doesn't show that they're right.", "quantities": [{"quantity": "the threshold at 0 K of dissociative attachment, with the electron on what is lost, in eV", "methods_and_checks": ["A threshold is the least energy that an electron has to bring for the parts at rest, with no barrier or resonance calculated, and a negative one means that the step gives out energy. Single points in PySCF, in a triple-zeta basis with diffuse functions (quadruple zeta for CCSD(T)), on ωB97X-D3(BJ) structures, with a shared spin–orbit shift and, unless the value is vertical, zero-point energy. A member may never have been made. Each ion has the lowest form that any start reached. Other isomers weren't searched for, and may lie lower. Thresholds of attachment aren't checked against measurements."], "members": [{"member": "e⁻ + GeH2 → GeH + H⁻", "ωB97M-V": 2.14, "PBE0-D3(BJ)": 2.23, "r²SCAN-D4": 2.17, "B2GP-PLYP-D3(BJ)": 2.33, "CCSD(T)": 2.2}, {"member": "e⁻ + GeH2(NH2) → GeH(NH2) + H⁻", "ωB97M-V": 0.88, "PBE0-D3(BJ)": 1.14, "r²SCAN-D4": 1.15, "B2GP-PLYP-D3(BJ)": 1.14, "CCSD(T)": 0.96}, {"member": "e⁻ + GeH2(NH2)2 → GeH(NH2)2 + H⁻", "ωB97M-V": 2.65, "PBE0-D3(BJ)": 2.7, "r²SCAN-D4": 2.58, "B2GP-PLYP-D3(BJ)": 2.88, "CCSD(T)": 2.78}], "agreement": {"margin": 0.05, "all methods": {"on_each_member's_sign": {"agree": 3, "disagree": 0}, "on_each_pair's_order": {"agree": 3, "disagree": 0}}, "PBE0-D3(BJ) against ωB97M-V": {"on_each_member's_sign": {"agree": 3, "disagree": 0}, "on_each_pair's_order": {"agree": 3, "disagree": 0}, "mean_difference": 0.133, "mean_absolute_difference_as_percent_of_the_mean_size": 7.1, "mean_absolute_difference_in_changes_between_members_as_percent_of_their_mean_size": 11.9}, "r²SCAN-D4 against ωB97M-V": {"on_each_member's_sign": {"agree": 3, "disagree": 0}, "on_each_pair's_order": {"agree": 3, "disagree": 0}, "mean_difference": 0.0767, "mean_absolute_difference_as_percent_of_the_mean_size": 6.5, "mean_absolute_difference_in_changes_between_members_as_percent_of_their_mean_size": 19.2}, "B2GP-PLYP-D3(BJ) against ωB97M-V": {"on_each_member's_sign": {"agree": 3, "disagree": 0}, "on_each_pair's_order": {"agree": 3, "disagree": 0}, "mean_difference": 0.227, "mean_absolute_difference_as_percent_of_the_mean_size": 12.0, "mean_absolute_difference_in_changes_between_members_as_percent_of_their_mean_size": 4.0}, "CCSD(T) against ωB97M-V": {"on_each_member's_sign": {"agree": 3, "disagree": 0}, "on_each_pair's_order": {"agree": 3, "disagree": 0}, "mean_difference": 0.09, "mean_absolute_difference_as_percent_of_the_mean_size": 4.8, "mean_absolute_difference_in_changes_between_members_as_percent_of_their_mean_size": 4.0}}}, {"quantity": "the threshold at 0 K of dissociative ionisation, in eV", "methods_and_checks": ["A threshold is the least energy that an electron has to bring for the parts at rest, with no barrier or resonance calculated, and a negative one means that the step gives out energy. Single points in PySCF, in a triple-zeta basis with diffuse functions (quadruple zeta for CCSD(T)), on ωB97X-D3(BJ) structures, with a shared spin–orbit shift and, unless the value is vertical, zero-point energy. A member may never have been made. Each ion has the lowest form that any start reached. Other isomers weren't searched for, and may lie lower. The check that follows covers only the members that are marked as within it. On 16 measured thresholds of dissociative ionisation (of halomethanes, three hydrides and three carbonyls), ωB97M-V is off by a mean of 0.25 eV (2.1%), which passes the limit of 3% that was set beforehand, as do its trends."], "members": [{"member": "e⁻ + GeH2 → GeH⁺ + H + 2 e⁻", "ωB97M-V": 10.58, "PBE0-D3(BJ)": 10.65, "r²SCAN-D4": 10.84, "B2GP-PLYP-D3(BJ)": 10.57, "CCSD(T)": 10.69}, {"member": "e⁻ + GeH2(NH2) → GeH(NH2)⁺ + H + 2 e⁻", "ωB97M-V": 10.35, "PBE0-D3(BJ)": 10.35, "r²SCAN-D4": 10.44, "B2GP-PLYP-D3(BJ)": 10.3, "CCSD(T)": 10.44}, {"member": "e⁻ + GeH2(NH2)2 → GeH(NH2)2⁺ + H + 2 e⁻", "ωB97M-V": 9.66, "PBE0-D3(BJ)": 9.59, "r²SCAN-D4": 9.65, "B2GP-PLYP-D3(BJ)": 9.6, "CCSD(T)": 9.74}], "agreement": {"margin": 0.05, "all methods": {"on_each_member's_sign": {"agree": 3, "disagree": 0}, "on_each_pair's_order": {"agree": 3, "disagree": 0}}, "PBE0-D3(BJ) against ωB97M-V": {"on_each_member's_sign": {"agree": 3, "disagree": 0}, "on_each_pair's_order": {"agree": 3, "disagree": 0}, "mean_difference": 0.0, "mean_absolute_difference_as_percent_of_the_mean_size": 0.5, "mean_absolute_difference_in_changes_between_members_as_percent_of_their_mean_size": 15.2}, "r²SCAN-D4 against ωB97M-V": {"on_each_member's_sign": {"agree": 3, "disagree": 0}, "on_each_pair's_order": {"agree": 3, "disagree": 0}, "mean_difference": 0.113, "mean_absolute_difference_as_percent_of_the_mean_size": 1.2, "mean_absolute_difference_in_changes_between_members_as_percent_of_their_mean_size": 29.3}, "B2GP-PLYP-D3(BJ) against ωB97M-V": {"on_each_member's_sign": {"agree": 3, "disagree": 0}, "on_each_pair's_order": {"agree": 3, "disagree": 0}, "mean_difference": -0.04, "mean_absolute_difference_as_percent_of_the_mean_size": 0.4, "mean_absolute_difference_in_changes_between_members_as_percent_of_their_mean_size": 5.4}, "CCSD(T) against ωB97M-V": {"on_each_member's_sign": {"agree": 3, "disagree": 0}, "on_each_pair's_order": {"agree": 3, "disagree": 0}, "mean_difference": 0.0933, "mean_absolute_difference_as_percent_of_the_mean_size": 0.9, "mean_absolute_difference_in_changes_between_members_as_percent_of_their_mean_size": 3.3}}}, {"quantity": "the threshold at 0 K of dissociative attachment, with the electron on what remains, in eV", "methods_and_checks": ["A threshold is the least energy that an electron has to bring for the parts at rest, with no barrier or resonance calculated, and a negative one means that the step gives out energy. Single points in PySCF, in a triple-zeta basis with diffuse functions (quadruple zeta for CCSD(T)), on ωB97X-D3(BJ) structures, with a shared spin–orbit shift and, unless the value is vertical, zero-point energy. A member may never have been made. Each ion has the lowest form that any start reached. Other isomers weren't searched for, and may lie lower. Thresholds of attachment aren't checked against measurements."], "members": [{"member": "e⁻ + GeH2 → GeH⁻ + H", "ωB97M-V": 1.84, "PBE0-D3(BJ)": 1.59, "r²SCAN-D4": 1.5, "B2GP-PLYP-D3(BJ)": 1.76, "CCSD(T)": 1.77}, {"member": "e⁻ + GeH2(NH2) → GeH(NH2)⁻ + H", "ωB97M-V": 1.54, "PBE0-D3(BJ)": 1.5, "r²SCAN-D4": 1.54, "B2GP-PLYP-D3(BJ)": 1.55, "CCSD(T)": 1.54}, {"member": "e⁻ + GeH2(NH2)2 → GeH(NH2)2⁻ + H", "ωB97M-V": 1.97, "PBE0-D3(BJ)": 1.98, "r²SCAN-D4": 1.97, "B2GP-PLYP-D3(BJ)": 2.02, "CCSD(T)": 2.04}], "agreement": {"margin": 0.05, "all methods": {"on_each_member's_sign": {"agree": 3, "disagree": 0}, "on_each_pair's_order": {"agree": 2, "disagree": 0, "too_close_to_tell": 1}}, "PBE0-D3(BJ) against ωB97M-V": {"on_each_member's_sign": {"agree": 3, "disagree": 0}, "on_each_pair's_order": {"agree": 3, "disagree": 0}, "mean_difference": -0.0933, "mean_absolute_difference_as_percent_of_the_mean_size": 5.6, "mean_absolute_difference_in_changes_between_members_as_percent_of_their_mean_size": 60.5}, "r²SCAN-D4 against ωB97M-V": {"on_each_member's_sign": {"agree": 3, "disagree": 0}, "on_each_pair's_order": {"agree": 2, "disagree": 0, "too_close_to_tell": 1}, "mean_difference": -0.113, "mean_absolute_difference_as_percent_of_the_mean_size": 6.4, "mean_absolute_difference_in_changes_between_members_as_percent_of_their_mean_size": 79.1}, "B2GP-PLYP-D3(BJ) against ωB97M-V": {"on_each_member's_sign": {"agree": 3, "disagree": 0}, "on_each_pair's_order": {"agree": 3, "disagree": 0}, "mean_difference": -0.00667, "mean_absolute_difference_as_percent_of_the_mean_size": 2.6, "mean_absolute_difference_in_changes_between_members_as_percent_of_their_mean_size": 30.2}, "CCSD(T) against ωB97M-V": {"on_each_member's_sign": {"agree": 3, "disagree": 0}, "on_each_pair's_order": {"agree": 3, "disagree": 0}, "mean_difference": 0.0, "mean_absolute_difference_as_percent_of_the_mean_size": 2.6, "mean_absolute_difference_in_changes_between_members_as_percent_of_their_mean_size": 32.6}}}]}